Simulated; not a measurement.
{"formula": "NiMnIn2O6", "space_group": "P2_1/c", "property": "surface energy and band edges", "of": {"face": "(0 0 1)", "terminations": ["In2O2, with 2 O at 1.38 Å beneath it as cut", "2 O, with NiMn at 0.51 Å beneath it as cut"]}, "method": {"name": "r²SCAN+U (U = 2.4 eV on Ni and 1.7 eV on Mn) on a slab", "program": "dft"}, "notes": ["The cut breaks 14.5 In–O (2.15 to 2.41 Å), 3.6 Mn–O (1.94 Å) and 3.6 Ni–O (2.11 Å) bonds per nm², besides 7.3 In–O (2.70 to 2.79 Å) contacts, for the two new faces together.", "The slab's two sides differ, so its energy and stress are their means, and any pair of numbers is in the order of the terminations.", "With a U, the d or f electrons at a face may have several states, and no other was sought.", "The slab is bare and stoichiometric. A learned potential (PET-OMat) chose its cut.", "The remaining notes are on the crystal's structure and ground state.", "In our tests on oxides, the gap in r²SCAN with a U missed measured ones by 0.5 eV on average, and was about as often too wide as too narrow.", "r²SCAN+U can choose the wrong magnetic order, or give one to a crystal that really has none."], "caution": "Some of these results are doubtful; see the notes after them.", "structure": {"cell": {"a": 5.139, "b": 5.352, "c": 9.136, "beta": 124.02}, "sites": [["Ni", "2a", 0, 0, 0], ["Mn", "2d", 0.5, 0, 0.5], ["In", "4e", 0.2246, 0.0631, 0.7472], ["O", "4e", 0.1406, 0.1896, 0.4377], ["O", "4e", 0.2448, 0.7062, 0.4281], ["O", "4e", 0.3882, 0.0577, 0.2621]], "relaxed_in": "r²SCAN+U (U = 2.4 eV on Ni and 1.7 eV on Mn)", "starting_structure": "a calculated one from the Materials Project", "slab": {"atoms": 60, "thickness_A": 22.7, "surface_cell": {"a": 5.14, "b": 5.35, "gamma": 90.0}}}, "values": {"mean_surface_energy_J_per_m2": null, "ionisation_energy_eV": null, "electron_affinity_eV": null}, "ground_state": {"method": "r²SCAN+U", "program": "dft", "energy_above_hull_meV_per_atom": 43, "magnetic_order": "ferromagnetic"}, "notes_on_the_results": {"notes": ["As cut, the slab has an electric field inside, from a polar cut or from charge that passes between its sides, and it wasn't relaxed. Another termination of this face needn't have one. Such a field tilts a slab's levels, and makes its energy depend on its thickness. So its figures are unreliable, and none is given as a value."], "on_the_method": {"known_error": "None applies, since it gives no value."}}, "run_times": {"this_property": ["The learned potential PET-OMat, first guess at the structure, which DFT may not use (20 atoms): 10 s on 4 vCPUs (Intel Xeon).", "The learned potential PET-OMat, screening and relaxations of candidate slabs, 4 runs: from 96 s (at most 96 atoms, 1 face) to 11 min (at most 200 atoms, 1 face) on 16 vCPUs (AMD EPYC), summing to 23 min.", "r²SCAN+U relaxation in a fixed cell, 2 runs (spin-polarised, cell with vacuum, 5 steps): 40 s (40 atoms, 12 k-points) and 2.4 min (80 atoms, 6 k-points) on 16 vCPUs (AMD EPYC).", "r²SCAN+U single point (80 atoms, 12 k-points, spin-polarised, cell with vacuum): 7 s on one H100 GPU.", "r²SCAN+U single point, 3 runs (spin-polarised): from 22 s (20 atoms, 60 k-points) to 99 s (40 atoms, 12 k-points, cell with vacuum) on 4 vCPUs, summing to 3.0 min.", "r²SCAN+U relaxation in a fixed cell, 4 runs (spin-polarised, cell with vacuum, 6 steps): from 92 s (60 atoms, 12 k-points) to 9.9 min (120 atoms, 15 k-points) on 16 vCPUs (AMD EPYC), summing to 17 min.", "r²SCAN+U single point, 14 runs (spin-polarised): from 17 s (40 atoms, 32 k-points) to 14 min (60 atoms, 121 k-points, cell with vacuum) on 16 vCPUs (AMD EPYC), summing to 41 min.", "r²SCAN+U single point (20 atoms, 4×4×4 k-mesh, spin-polarised): 27 s on 4 vCPUs (AMD EPYC).", "r²SCAN+U single point (120 atoms, 66 k-points, spin-polarised, cell with vacuum): 18 min on 32 vCPUs (AMD EPYC).", "r²SCAN+U single point with band energies, 3 runs (spin-polarised, cell with vacuum): from 2.7 min (60 atoms, 12 k-points, bands at 29 k-points) to 12 min (120 atoms, 18 k-points, bands at 22 k-points) on 16 vCPUs (AMD EPYC), summing to 20 min.", "r²SCAN+U single point with band energies (20 atoms, 36 k-points, bands at 1 k-point, spin-polarised): 19 s on 4 vCPUs (AMD EPYC).", "HSE06 single point with band energies (20 atoms, 36 k-points, bands at 8 k-points, spin-polarised): 48 s on 16 vCPUs (AMD EPYC).", "HSE06 single point, 3 runs (6 k-points, spin-polarised, cell with vacuum): from 2.4 min (40 atoms) to 14 min (80 atoms) on 16 vCPUs (AMD EPYC), summing to 27 min.", "Together these used 45 vCPU-hours and 7 s of an H100.", "These runs were for 4 cuts of its faces together."]}}